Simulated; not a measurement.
{"series": "Permittivity and gap: rutile TiO₂ with n times 1 In for Ti and 1 interstitial Li, in the lowest arrangement found, stress-free", "what_changes": "the share", "about": "These values are gathered from the members' own records, and the series may have further members that aren't given here. A pair of members is compared in the methods that have both. The methods disagree on it if two put it in opposite orders, each by more than any stated margin, and it's otherwise too close to tell if one is within that margin. Signs are counted likewise. A percentage is null where the mean size is within the margin. Agreement between methods doesn't show that they're right.", "quantities": [{"quantity": "1000 over the mean static permittivity", "methods_and_checks": [{"for": ["n = 0"], "about": "DFT in VASP at 0 K, in small ordered cells, from structures that the learned potential PET-MAD proposed. Each functional has its own relaxations. A ferroelectric cell's permittivity is that of one frozen domain. So a dopant or strain that makes it more polar can lower it here, and yet raise it at room temperature, by bringing the Curie point nearer. No such permittivity has a check against measurements. Of the checks against measurements that bear on such cells, r²SCAN+rVV10 passed 1 and missed 2, as the members' records say. Undoped rutile TiO₂ is much too soft here. Its permittivity in r²SCAN+rVV10 is about 270 along a and 440 along c, against a measured 90 and 167 at room temperature, and 115 and 251 at 4 K (Samara and Peercy). So it probably turns polar too readily with strain or dopants. In PBEsol even the stress-free crystal distorts, by its vibration at (½, ½, ¼), which the real one doesn't."}, {"for": ["n = 1 in 16 formula units, Ti₁₅InLiO₃₂", "n = 1 in 8 formula units, Ti₇InLiO₁₆", "n = 2 in 8 formula units, Ti₆In₂Li₂O₁₆"], "about": "DFT in VASP at 0 K, in small ordered cells, from structures that the learned potential PET-MAD proposed. Each functional has its own relaxations. A ferroelectric cell's permittivity is that of one frozen domain. So a dopant or strain that makes it more polar can lower it here, and yet raise it at room temperature, by bringing the Curie point nearer. No such permittivity has a check against measurements. Of the checks against measurements that bear on such cells, r²SCAN+rVV10 passed 1 and missed 3, as the members' records say. It missed the check of changes with doping and alloying. A doped cell is one arrangement in one shape of cell, either of which can decide the sign of a change. Undoped rutile TiO₂ is much too soft here. Its permittivity in r²SCAN+rVV10 is about 270 along a and 440 along c, against a measured 90 and 167 at room temperature, and 115 and 251 at 4 K (Samara and Peercy). So it probably turns polar too readily with strain or dopants. In PBEsol even the stress-free crystal distorts, by its vibration at (½, ½, ¼), which the real one doesn't."}], "members": [{"member": "n = 0", "note": "Its own record lists a doubt.", "r²SCAN+rVV10": 3.1, "PBEsol": 2.1, "LDA": 4.1}, {"member": "n = 1 in 16 formula units, Ti₁₅InLiO₃₂", "note": "By formal charges, its ions' shifts give a polarisation in µC/cm² of 5.1 in r²SCAN+rVV10, 6.9 in PBEsol and 4.3 in the LDA. Its own record lists a doubt.", "r²SCAN+rVV10": 6.6, "PBEsol": 5.7, "LDA": 7.2}, {"member": "n = 1 in 8 formula units, Ti₇InLiO₁₆", "note": "As the cell repeats, its added In and Li atoms form endless rows of sites under 4.7 Å apart. By formal charges, its ions' shifts give a polarisation in µC/cm² of 7 in r²SCAN+rVV10, 9.2 in PBEsol and 3.5 in the LDA. Its own record lists a doubt.", "r²SCAN+rVV10": 10.6, "PBEsol": 12.5, "LDA": 7.2}, {"member": "n = 2 in 8 formula units, Ti₆In₂Li₂O₁₆", "note": "As the cell repeats, its added In and Li atoms form an endless network of sites under 4.7 Å apart. By formal charges, its ions' shifts give a polarisation in µC/cm² of 8.8 in r²SCAN+rVV10, 6.2 in PBEsol and 5.8 in the LDA. Its own record lists a doubt.", "r²SCAN+rVV10": 18.5, "PBEsol": 16.2, "LDA": 19.8}], "agreement": {"margin": 0.4, "all methods": {"on_each_member's_sign": {"agree": 4, "disagree": 0}, "on_each_pair's_order": {"agree": 5, "disagree": 0, "too_close_to_tell": 1}}, "PBEsol against r²SCAN+rVV10": {"on_each_member's_sign": {"agree": 4, "disagree": 0}, "on_each_pair's_order": {"agree": 6, "disagree": 0}, "mean_difference": -0.575, "mean_absolute_difference_as_percent_of_the_mean_size": 15.7, "mean_absolute_difference_in_changes_between_members_as_percent_of_their_mean_size": 25.3}, "LDA against r²SCAN+rVV10": {"on_each_member's_sign": {"agree": 4, "disagree": 0}, "on_each_pair's_order": {"agree": 5, "disagree": 0, "too_close_to_tell": 1}, "mean_difference": -0.125, "mean_absolute_difference_as_percent_of_the_mean_size": 16.2, "mean_absolute_difference_in_changes_between_members_as_percent_of_their_mean_size": 28.9}}}, {"quantity": "the permittivity between fields of ±1 MV/cm along the most polarisable axis", "methods_and_checks": [{"for": ["n = 0"], "about": "DFT in VASP at 0 K, in small ordered cells, from structures that the learned potential PET-MAD proposed. Each functional has its own relaxations. Of the checks against measurements that bear on such cells, r²SCAN+rVV10 passed none and missed 1, as the members' records say."}, {"for": ["n = 1 in 16 formula units, Ti₁₅InLiO₃₂", "n = 1 in 8 formula units, Ti₇InLiO₁₆", "n = 2 in 8 formula units, Ti₆In₂Li₂O₁₆"], "about": "DFT in VASP at 0 K, in small ordered cells, from structures that the learned potential PET-MAD proposed. Each functional has its own relaxations. Of the checks against measurements that bear on such cells, r²SCAN+rVV10 passed none and missed 1, as the members' records say. A doped cell is one arrangement in one shape of cell, either of which can decide the sign of a change."}], "members": [{"member": "n = 0", "note": "Its own record lists a doubt.", "r²SCAN+rVV10": 304.0, "PBEsol": 415.0, "LDA": 272.0}, {"member": "n = 1 in 16 formula units, Ti₁₅InLiO₃₂", "note": "Its own record lists a doubt.", "r²SCAN+rVV10": 171.0, "PBEsol": 211.0, "LDA": 170.0}, {"member": "n = 1 in 8 formula units, Ti₇InLiO₁₆", "note": "As the cell repeats, its added In and Li atoms form endless rows of sites under 4.7 Å apart. The field switches it in the LDA. Its own record lists a doubt.", "r²SCAN+rVV10": 101.0, "PBEsol": 91.3, "LDA": 127.0}, {"member": "n = 2 in 8 formula units, Ti₆In₂Li₂O₁₆", "note": "As the cell repeats, its added In and Li atoms form an endless network of sites under 4.7 Å apart. Its own record lists a doubt.", "r²SCAN+rVV10": 81.4, "PBEsol": 97.2, "LDA": 71.9}], "agreement": {"margin": 8.2, "all methods": {"on_each_member's_sign": {"agree": 4, "disagree": 0}, "on_each_pair's_order": {"agree": 5, "disagree": 0, "too_close_to_tell": 1}}, "PBEsol against r²SCAN+rVV10": {"on_each_member's_sign": {"agree": 4, "disagree": 0}, "on_each_pair's_order": {"agree": 5, "disagree": 0, "too_close_to_tell": 1}, "mean_difference": 39.3, "mean_absolute_difference_as_percent_of_the_mean_size": 26.8, "mean_absolute_difference_in_changes_between_members_as_percent_of_their_mean_size": 52.4}, "LDA against r²SCAN+rVV10": {"on_each_member's_sign": {"agree": 4, "disagree": 0}, "on_each_pair's_order": {"agree": 6, "disagree": 0}, "mean_difference": -4.12, "mean_absolute_difference_as_percent_of_the_mean_size": 10.4, "mean_absolute_difference_in_changes_between_members_as_percent_of_their_mean_size": 24.7}}}, {"quantity": "the gap, in eV", "methods_and_checks": [{"for": ["n = 0"], "about": "DFT in VASP at 0 K, in small ordered cells, from structures that the learned potential PET-MAD proposed. Each functional has its own relaxations, but for the hybrids and any G₀W₀, which are on the r²SCAN+rVV10 structures. Of the checks against measurements that bear on such cells, HSE06 passed 1 and missed none, as the members' records say."}, {"for": ["n = 1 in 16 formula units, Ti₁₅InLiO₃₂", "n = 1 in 8 formula units, Ti₇InLiO₁₆", "n = 2 in 8 formula units, Ti₆In₂Li₂O₁₆"], "about": "DFT in VASP at 0 K, in small ordered cells, from structures that the learned potential PET-MAD proposed. Each functional has its own relaxations, but for the hybrids and any G₀W₀, which are on the r²SCAN+rVV10 structures. Of the checks against measurements that bear on such cells, HSE06 passed 1 and missed none, as the members' records say. A doped cell is one arrangement in one shape of cell, either of which can decide the sign of a change."}], "members": [{"member": "n = 0", "note": "Its own record lists a doubt.", "r²SCAN+rVV10": 2.21, "PBEsol": 1.87, "LDA": 1.84, "HSE06": 3.4, "dielectric-dependent hybrid": 3.0, "G₀W₀": 3.56}, {"member": "n = 1 in 16 formula units, Ti₁₅InLiO₃₂", "note": "Its own record lists a doubt.", "r²SCAN+rVV10": 2.35, "PBEsol": 2.02, "LDA": 1.96, "HSE06": 3.54, "dielectric-dependent hybrid": 3.25}, {"member": "n = 1 in 8 formula units, Ti₇InLiO₁₆", "note": "As the cell repeats, its added In and Li atoms form endless rows of sites under 4.7 Å apart. Its own record lists a doubt.", "r²SCAN+rVV10": 2.59, "PBEsol": 2.26, "LDA": 2.14, "HSE06": 3.8, "dielectric-dependent hybrid": 3.59}, {"member": "n = 2 in 8 formula units, Ti₆In₂Li₂O₁₆", "note": "As the cell repeats, its added In and Li atoms form an endless network of sites under 4.7 Å apart. Its own record lists a doubt.", "r²SCAN+rVV10": 2.86, "PBEsol": 2.44, "LDA": 2.38, "HSE06": 4.09, "dielectric-dependent hybrid": 4.03}], "agreement": {"margin": 0.02, "all methods": {"on_each_member's_sign": {"agree": 4, "disagree": 0}, "on_each_pair's_order": {"agree": 6, "disagree": 0}}, "PBEsol against r²SCAN+rVV10": {"on_each_member's_sign": {"agree": 4, "disagree": 0}, "on_each_pair's_order": {"agree": 6, "disagree": 0}, "mean_difference": -0.355, "mean_absolute_difference_as_percent_of_the_mean_size": 14.2, "mean_absolute_difference_in_changes_between_members_as_percent_of_their_mean_size": 12.8}, "LDA against r²SCAN+rVV10": {"on_each_member's_sign": {"agree": 4, "disagree": 0}, "on_each_pair's_order": {"agree": 6, "disagree": 0}, "mean_difference": -0.422, "mean_absolute_difference_as_percent_of_the_mean_size": 16.9, "mean_absolute_difference_in_changes_between_members_as_percent_of_their_mean_size": 17.8}, "HSE06 against r²SCAN+rVV10": {"on_each_member's_sign": {"agree": 4, "disagree": 0}, "on_each_pair's_order": {"agree": 6, "disagree": 0}, "mean_difference": 1.21, "mean_absolute_difference_as_percent_of_the_mean_size": 48.2, "mean_absolute_difference_in_changes_between_members_as_percent_of_their_mean_size": 6.4}, "dielectric-dependent hybrid against r²SCAN+rVV10": {"on_each_member's_sign": {"agree": 4, "disagree": 0}, "on_each_pair's_order": {"agree": 6, "disagree": 0}, "mean_difference": 0.965, "mean_absolute_difference_as_percent_of_the_mean_size": 38.6, "mean_absolute_difference_in_changes_between_members_as_percent_of_their_mean_size": 56.6}}}]}